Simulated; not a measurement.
{"formula": "NaMnBr5", "space_group": "P-1", "property": "relaxed structure and formation energy", "method": {"name": "r²SCAN+U+rVV10 (U = 1.7 eV on Mn)", "program": "dft", "known_error": "On oxides and halides with a U in our tests, it missed measured formation enthalpies by 0.03 eV per atom and volumes by 2% on average. Its competing phases and elements may have used any of our builds. Put on one zero, their energies agreed within 0.13 meV per atom in nine of ten, but about one magnetic run in fifty ended in another state."}, "notes": ["The hull is built from a list of measured and predicted phases of these elements, in the same method. Most of those were relaxed by a learned potential and then loosely by DFT, which in a few left the potential's cell as it was.", "The energies of the metals with a U, and of O₂, F₂ and Cl₂, each have a shift that is fitted to measured formation enthalpies.", "A label such as Mn1 counts that element's sites, in the structure's order.", "The formation energy is relative to bcc Na, Mn's fitted energy and solid Br₂.", "Our list of phases has no other structure of this formula, so none was compared.", "In our tests on five chlorides and bromides, the gap in r²SCAN with a U was up to 1.5 eV too narrow.", "r²SCAN+U+rVV10 can choose the wrong magnetic order, or give one to a crystal that really has none."], "caution": "Some of these results are doubtful; see the notes after them.", "structure": {"cell": {"a": 6.538, "b": 7.263, "c": 9.379, "alpha": 109.4, "beta": 92.1, "gamma": 111.17}, "sites": [["Na", "2i", 0.4019, 0.6469, 0.2177], ["Mn", "1a", 0, 0, 0], ["Mn", "1b", 0, 0, 0.5], ["Br", "2i", 0.0476, 0.6924, 0.8155], ["Br", "2i", 0.0839, 0.873, 0.2077], ["Br", "2i", 0.2746, 0.3591, 0.5608], ["Br", "2i", 0.2997, 0.889, 0.569], ["Br", "2i", 0.4029, 0.2239, 0.0343]], "relaxed_in": "r²SCAN+U+rVV10 (U = 1.7 eV on Mn)", "before_relaxation": {"source": "a calculated one from the Alexandria database", "space_group": "C2/c", "cell": {"a": 7.323, "b": 14.077, "c": 9.37, "beta": 101.73}, "sites": [["Na", "4e", 0, 0.4643, 0.25], ["Mn", "4a", 0, 0, 0], ["Br", "4e", 0, 0.0724, 0.25], ["Br", "8f", 0.1646, 0.1419, 0.5968], ["Br", "8f", 0.2048, 0.4156, 0.9927]]}}, "values": {"formation_energy_eV_per_atom": -0.921, "energy_above_hull_meV_per_atom": 133, "band_gap_eV": 0.07, "gap_is_direct": false, "least_direct_gap_eV": 0.22, "density_g_per_cm3": 4.11, "volume_Å3_per_atom": 27.53, "magnetic_order": "ferromagnetic", "kind_of_order_is_decided_in_this_method": true, "net_moment_μB_per_formula_unit": 3.0, "dimensions_of_bonding": 3, "is_polar": false, "nearest_neighbours_Å": {"Mn–Br": 2.43, "Na–Br": 2.93}, "neighbours": {"Na": "7 Br at 2.93 to 3.40 Å", "Mn1": "6 Br (2 at 2.46, 2 at 2.49 and 2 at 2.54 Å) [MnBr₆ octahedron, angles 87 to 93°]", "Mn2": "6 Br (2 at 2.43, 2 at 2.51 and 2 at 2.73 Å) [MnBr₆ octahedron, uneven bonds, angles 86 to 94°]", "Br1 and Br3": "1 Mn at 2.43 to 2.46 Å and 1 Na at 2.93 to 3.00 Å", "Br2": "2 Mn at 2.54 and 2.73 Å (126° apart) and 1 Na at 3.10 Å", "Br4": "1 Mn at 2.51 Å and 2 Na at 3.11 and 3.40 Å", "Br5": "1 Mn at 2.49 Å and 2 Na at 2.98 and 2.99 Å"}, "lowest_mixture_of_other_formulas": [{"formula": "MnBr2", "space_group": "P-3m1", "share_of_atoms": 0.429, "formation_energy_eV_per_atom": -1.259, "structure_is_from": "the Materials Project"}, {"formula": "NaBr", "space_group": "Fm-3m", "share_of_atoms": 0.286, "formation_energy_eV_per_atom": -1.8, "structure_is_from": "the Materials Project"}, {"formula": "Br2", "share_of_atoms": 0.286}], "energy_above_that_mixture_meV_per_atom": 133}, "notes_on_the_results": {"notes": ["DFT reaches this structure both by itself and after a learned potential has taken the relaxation's first steps. No distortion of lower symmetry was looked for, except any that an order of spins or orbitals brings, so the crystal may be unstable against one.", "The crystal's relaxation began in space group C2/c with 14 atoms in the primitive cell, and didn't keep that symmetry.", "Through its 7 Br, Na shares edges with 2 Na and 3 Mn, and corners with 2 Mn. Through its 6 Br, Mn1 shares edges with 2 Na, and corners with 4 Na and 2 Mn (Mn–Br–Mn 126°). Through its 6 Br, Mn2 shares edges with 4 Na, and corners with 2 Mn (Mn–Br–Mn 126°).", "Occupations of the d shells' natural orbitals, out of 1 for each spin, with U = 1.7 eV on Mn: Mn1, majority 1.00 × 3, 0.80, 0.77 and minority 0.27, 0.22, 0.07 × 2, 0.06; Mn2, majority 1.00 × 2, 0.99, 0.96, 0.74 and minority 0.25, 0.14, 0.07, 0.06, 0.04.", "The electrons with a U may settle in several states, and this is the lowest that a search found in this cell.", "The band gap is indirect, from the zone-boundary point k = (0, 0.5, −0.5) to the zone-boundary point k = (0.5, −0.5, 0). Both edges of the gap belong to the majority spin. The least direct gap within one spin lies at the zone-boundary point k = (0, 0, 0.5). Here k is in the reciprocal axes of the conventional cell."]}, "run_times": {"relaxation_and_ground_state": ["The learned potential PET-OMat, first guess at the structure, which DFT may not use (14 atoms): 10 s on 4 vCPUs (AMD EPYC).", "r²SCAN+U+rVV10 single point, 79 runs (spin-polarised): from 6 s (14 atoms, 24 k-points) to 2.7 min (56 atoms, 80 k-points) on 16 vCPUs, summing to 35 min.", "r²SCAN+U+rVV10 single point, 6 runs (14 atoms, 24 k-points, spin-polarised): 19 to 44 s each on 4 vCPUs (Intel Xeon), summing to 2.5 min.", "r²SCAN+U+rVV10 search for the lowest filling of the orbitals, 3 runs (14 atoms, spin-polarised, light settings): from 35 s to 5.3 min (both of those: 6 k-points) on 4 vCPUs (Intel Xeon), summing to 6.8 min.", "r²SCAN+U+rVV10 search for the lowest filling of the orbitals (28 atoms, 4 k-points, spin-polarised, light settings): 21 s on 16 vCPUs (Intel Xeon).", "r²SCAN+U+rVV10 relaxation, 11 runs (spin-polarised): from 11 s (14 atoms, 45 k-points, 2 steps) to 3.6 min (28 atoms, 60 k-points, 14 steps) on 16 vCPUs (Intel Xeon), summing to 11 min.", "r²SCAN+U+rVV10 single point with band energies, 3 runs (14 atoms, 100 k-points, spin-polarised): from 28 s (bands at 15 k-points) to 56 s (bands at 191 k-points) on 16 vCPUs (Intel Xeon), summing to 2.0 min.", "Together these used 14 vCPU-hours."]}}